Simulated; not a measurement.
{"formula": "CaBi2S2F4", "space_group": "I4/mmm", "property": "infrared spectrum", "method": {"name": "r²SCAN, from the harmonic vibrations at Γ and the Born charges", "program": "dft", "known_error": "In our tests of r²SCAN on 200 measured infrared and Raman lines of 41 crystals, half of the frequencies were within 1.6% and nine in ten within 7%, soft ones worst, but no intensity was compared with a measurement."}, "notes": ["By symmetry, the optical modes are 3A1g + B1g + 4Eg, seen in Raman spectra alone; 3A2u + 4Eu, seen in infrared spectra alone; and B2u, seen in neither.", "Only a few kinds of bond are examined in naming a mode's motion, so it may also stretch others.", "The lines are at their harmonic, transverse frequencies, and a negative one is imaginary. Stability away from Γ wasn't calculated. Intensities are areas, averaged over directions and for a mole of the formula as it's written. A relative one has the largest as 100, and is null where symmetry forbids the line. Brackets give the direction of the field that is absorbed. Only the main shares of the kinetic energy are given.", "The values leave out spin–orbit coupling.", "The remaining notes are on the crystal's structure and ground state.", "Without spin–orbit coupling, the gap in r²SCAN of a compound of Pb, Bi or Po can be far wider than the real one, as it is in PbTe and Bi₂Te₃.", "With spin–orbit coupling a gap in r²SCAN is usually too narrow, so it needn't be nearer the real one than the gap without."], "caution": "Some of these results are doubtful; see the notes after them.", "values": {"infrared_active_lines": 7, "strongest_line_cm-1": null, "as_calculated_for_the_unstable_structure": {"strongest_line_cm-1": null, "its_intensity_km_per_mol": null, "total_intensity_km_per_mol": 6625, "highest_polar_longitudinal_frequency_cm-1": 431, "lines": [{"frequency_cm-1": -77, "symmetry": "Eu (⊥ c)", "relative_intensity": 100, "raman_active": false, "kinetic_energy": "S 48%, Bi 27%, F 21%"}, {"frequency_cm-1": -38, "symmetry": "Eg", "relative_intensity": null, "raman_active": true, "kinetic_energy": "Bi 98%"}, {"frequency_cm-1": 115, "symmetry": "Eu (⊥ c)", "relative_intensity": 10, "raman_active": false, "kinetic_energy": "S 38%, Ca 32%, F 27%"}, {"frequency_cm-1": 117, "symmetry": "A1g", "relative_intensity": null, "raman_active": true, "kinetic_energy": "Bi 96%"}, {"frequency_cm-1": 122, "symmetry": "Eg", "relative_intensity": null, "raman_active": true, "kinetic_energy": "F 89%"}, {"frequency_cm-1": 150, "symmetry": "A2u (∥ c)", "relative_intensity": 30, "raman_active": false, "kinetic_energy": "F 58%, Bi 23%, S 19%"}, {"frequency_cm-1": 183, "symmetry": "B2u", "relative_intensity": null, "raman_active": false, "kinetic_energy": "F 100%"}, {"frequency_cm-1": 216, "symmetry": "Eu (⊥ c)", "relative_intensity": 11, "raman_active": false, "kinetic_energy": "F 51%, Ca 45%"}, {"frequency_cm-1": 224, "symmetry": "A2u (∥ c)", "relative_intensity": 4, "raman_active": false, "kinetic_energy": "Ca 67%, S 25%"}, {"frequency_cm-1": 225, "symmetry": "Eg", "relative_intensity": null, "raman_active": true, "kinetic_energy": "S 90%"}, {"frequency_cm-1": 264, "symmetry": "A1g", "relative_intensity": null, "raman_active": true, "kinetic_energy": "S 99%"}, {"frequency_cm-1": 290, "symmetry": "B1g", "relative_intensity": null, "raman_active": true, "kinetic_energy": "F 100%"}, {"frequency_cm-1": 299, "symmetry": "Eg", "relative_intensity": null, "raman_active": true, "kinetic_energy": "F 99%", "motion": "stretches Ca–F"}, {"frequency_cm-1": 308, "symmetry": "Eu (⊥ c)", "relative_intensity": 3, "raman_active": false, "kinetic_energy": "F 88%", "motion": "stretches Ca–F"}, {"frequency_cm-1": 320, "symmetry": "A2u (∥ c)", "relative_intensity": 9, "raman_active": false, "kinetic_energy": "S 46%, Ca 26%, F 23%", "motion": "stretches Ca–F"}, {"frequency_cm-1": 391, "symmetry": "A1g", "relative_intensity": null, "raman_active": true, "kinetic_energy": "F 95%"}]}}, "structure": {"cell": {"a": 3.906, "c": 19.394}, "sites": [["Ca", "2a", 0, 0, 0], ["Bi", "4e", 0, 0, 0.3451], ["S", "4e", 0, 0, 0.1995], ["F", "8g", 0, 0.5, 0.0689]], "relaxed_in": "r²SCAN", "starting_structure": "a calculated one, made by putting other elements into a structure from the Materials Project or the Crystallography Open Database and relaxing it with the learned potential PET-OMat"}, "ground_state": {"method": "r²SCAN", "program": "dft", "energy_above_hull_meV_per_atom": 22, "magnetic_order": "none"}, "notes_on_the_results": {"notes": ["The mode at 77i cm⁻¹ would give the strongest line if its frequency were real. No line or strength counts as a value, since the structure is unstable.", "The Born charges, as means over directions and each element's atoms, are 3.04 for Ca, 5.63 for Bi, −3.51 for S and −1.82 for F. A line's dipole needn't follow from the mean Born charges, since their principal values run from 2.34 to 4.43 for Ca, from 3.38 to 6.76 for Bi, from −4.70 to −1.11 for S and from −2.24 to −1.24 for F.", "An imaginary frequency means that in r²SCAN the crystal would distort along that vibration. Moving the atoms along the vibration at 77i cm⁻¹ would lower the space group to Imm2 or Fmm2, or further, depending on how its components are combined."]}, "run_times": {"this_property": ["r²SCAN DFPT Γ-point phonons, permittivity and Born charges with their ground state (9 atoms, 100 k-points, 400-point k-mesh for the density and further k-points of its own for the field's response): 30 s on 16 vCPUs (Intel Xeon)."]}}